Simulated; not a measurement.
{"formula": "PtGa2Br8", "space_group": "C2/m", "property": "band gap", "method": {"name": "HSE06, without phonons or spin–orbit coupling, but for the values that name the coupling", "program": "dft", "known_error": ""}, "notes": ["The change that spin–orbit coupling makes to the gap is from HSE06 made self-consistent with it.", "Coordinates of k are in the reciprocal axes of the conventional cell."], "structure": {"cell": {"a": 12.583, "b": 7.622, "c": 7.173, "beta": 94.67}, "sites": [["Pt", "2a", 0, 0, 0], ["Ga", "4i", 0.2156, 0, 0.3323], ["Br", "4i", 0.1624, 0, 0.6302], ["Br", "4i", 0.394, 0, 0.3049], ["Br", "8j", 0.1198, 0.2235, 0.1433]], "relaxed_in": "r²SCAN+rVV10", "starting_structure": "a calculated one, made by putting other elements into a structure from the Materials Project or the Crystallography Open Database and relaxing it with the learned potential PET-OMat"}, "values": {"band_gap_eV": 3.27, "gap_type": "indirect", "valence_top_at": "zone-boundary point k = (1, 0, 0)", "conduction_bottom_at": "zone-boundary point k = (0.5, 0.5, 0)", "least_direct_gap_eV": 3.31, "least_direct_gap_at": "zone-boundary point k = (0.5, 0.5, 0)", "band_gap_with_spin_orbit_eV": 3.13, "gap_type_with_spin_orbit": "indirect, but nearly direct", "least_direct_gap_with_spin_orbit_eV": 3.14}, "ground_state": {"method": "r²SCAN+rVV10", "program": "dft", "energy_above_hull_meV_per_atom": 15, "band_gap_eV": 2.17, "band_gap_with_spin_orbit_eV": 1.97, "magnetic_order": "none"}, "run_times": {"this_property": ["HSE06 single point with band energies, 2 runs (11 atoms): 11 s (18 k-points, bands at 2 k-points) and 21 s (36 k-points, bands at 4 k-points) on 16 vCPUs (Intel Xeon).", "HSE06+SOC single point with band energies (11 atoms, 18 k-points, bands at 2 k-points): 51 s on 16 vCPUs (AMD EPYC).", "Together these used 22 vCPU-minutes."]}}